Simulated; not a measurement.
{"material": "A free film of monoclinic (P2₁/c) HfO2 with (-101) faces, 8 layers of cations thick, at its crystal's own lattice, with 3 × (O replaced by NH) on each face of the cell", "series": ["A free film of monoclinic (P2₁/c) HfO2 with (-101) faces, 8 layers of cations thick, at its crystal's own lattice, with both faces ended alike. What changes is the ending.", "A free film of HfO2 with faces that come from the fluorite cube's {110}, 8 layers of cations thick, at its crystal's own lattice, with 3 × (O replaced by NH) on each face of the cell. What changes is the phase and its face.", "A free film of monoclinic (P2₁/c) HfO2 with (-101) faces, 8 layers of cations thick, at its crystal's own lattice, with n × (O replaced by NH) on each face of the cell. What changes is the number n.", "A free film of a compound in the phase monoclinic (P2₁/c) with (-101) faces, 8 layers of cations thick, at its crystal's own lattice, with 3 × (O replaced by NH) on each face of the cell. What changes is the compound."], "method": "Plane-wave PAW DFT in VASP 6.6.1, with static nuclei and a 600 eV cutoff, on a neutral periodic film of Hf16O26N6H6 with 14 Å of vacuum and a dipole correction. It was cut from the crystal's r²SCAN+rVV10 structure (indexed on a cell of 5.087, 5.183 and 5.249 Å at 90.0°, 99.3° and 90.0°), with a face of 5.183 × 6.693 Å at 90.0°. Energies are on a 2×1 k-mesh that is shifted off Γ. Levels are on a 2×2 one with Γ, which can miss a band's edge, and so are HSE06's energies, as differences from r²SCAN+rVV10's. One-shot HSE06 is HSE06's energy and levels on r²SCAN+rVV10's orbitals, without self-consistency. There is no vibrational energy, substrate or electrode. The learned potential PET-MAD, with an electrostatic term of ours, relaxed 884 arrangements of a face on 2 cuts of the crystal, with the inside held, and then 54 whole films. With its steps, r²SCAN+rVV10 relaxed 5 structures, and this is the lowest that keeps the phase. The others ended +0.12, +0.23, +1.08 and +1.34 eV from it. No larger cell was searched, and no other phase unless the film fell into it. Every atom was free, with no symmetry. The other functionals' values are single points on that structure and on its crystal's. By our own marks, a film keeps its phase if at most a twentieth of its middle layers' bonds break, as few are new, and as vectors they lie within 0.42 Å of the crystal's on average. A bond that moves by over 1.2 Å counts as broken.", "known_errors": ["We have no measured energy for this sort of ending.", "The crystals' ionisation energies in HSE06, one-shot or self-consistent, against 9 from photoemission on oxides and GaN: 7% off on average (our mark is 10%), and 3 are too large in size; the changes between them are 71% off (mark 50%), and 24 of 27 go the right way. This missed our marks.", "A search with twice the effort, from another seed, found a lower form, by over 0.02 J/m², in 3 of 34 films with an ending or moved ions that keep their phase. The largest gain was 0.09 J/m², or 8% of their mean surface energy.", "The records give the forms so found, but a film with no such start may have missed as much.", "With hydrogen on the faces, the levels depend on which of several nearly tied arrangements is lowest. In 33 of our first 94 watered films with several forms, those within 0.1 eV of each other differed by over 0.5 eV in the vacuum's step, and by up to 1.9 eV, or 30% of an ionisation energy.", "In PBEsol, Quantum ESPRESSO's energies for each area differ from VASP's by 1.1% on average, in 82 of our bare films.", "On average over the 348 of our bare HfO2 films that had both, one-shot HSE06 differs from self-consistent HSE06 by 0.3% in the energy for each area, +0.05 eV (+0.6%) in the ionisation energy and +0.13 eV (+2.5%) in the gap.", "Another code, our DFT code, with its own PAW files, puts the polar, antipolar and tetragonal crystals' r²SCAN+rVV10 energies over the monoclinic's within 2.1 meV per cation of VASP's, and within 3.5%."], "thickness_at_the_crystal's_density_nm": 1.57, "r²SCAN+rVV10_phase": "Of the 78 bonds that its middle has as cut, it has broken 0, and it has made 2 new. As vectors they lie 0.25 Å from the crystal's. The coordination there is 6.7. So it keeps its phase.", "energies": {"about": "The film's energy over that of its crystal and the gases, for the area of its two faces, so it's their mean. The cell takes up 6 NH3 and gives off 6 H2O, as free molecules at 0 K.", "surface_energy_J_per_m2": {"r²SCAN+rVV10": 3.196, "r²SCAN": 3.009, "PBEsol": 2.7, "LDA": 2.907, "one-shot HSE06": 2.736, "HSE06": 2.729, "spread_as_percent_of_the_main_value": 16}, "the_compound's_usual_phase": "monoclinic (P2₁/c)", "the_film's_energy_over_that_phase's_crystal_and_the_gases_meV_per_cation": {"r²SCAN+rVV10": 865.0, "r²SCAN": 814.3, "PBEsol": 730.6, "LDA": 786.6, "one-shot HSE06": 740.4, "HSE06": 738.5}, "coverage": "8.65 × (O replaced by NH) per nm²", "energy_of_the_change_from_the_bare_film_eV": {"for": "each (O replaced by NH)", "r²SCAN+rVV10": 0.971, "r²SCAN": 1.005, "PBEsol": 0.869, "LDA": 0.861, "one-shot HSE06": 0.912, "HSE06": 0.911, "methods_agree_on_the_sign": "yes"}}, "r²SCAN+rVV10_stress": {"about": "The film's stress beyond its crystal's, as the mean of its two faces. It's positive where a face would shrink, and x is along the cell's first axis.", "surface_stress_N_per_m": {"xx": 1.03, "yy": 0.32, "xy": 0.0}}, "levels_eV": {"the_top's_vacuum_over_the_bottom's": {"r²SCAN+rVV10": -0.01, "r²SCAN": -0.01, "PBEsol": -0.01, "LDA": -0.01, "HSE06": -0.01}, "about_the_edges": "Against the vacuum beside each face. The film's own edges are its last filled and first empty levels, wherever in the film they lie. The crystal's edges are those of the bulk, placed by the mean potential at the middle layers' cations, so they leave out surface states and confinement.", "the_film's_own_edges": {"r²SCAN+rVV10": {"top": {"ionisation_energy": 4.73, "electron_affinity": 0.79}, "bottom": {"ionisation_energy": 4.75, "electron_affinity": 0.81}, "gap": 3.94}, "one-shot HSE06": {"top": {"ionisation_energy": 5.35, "electron_affinity": 0.73}, "bottom": {"ionisation_energy": 5.37, "electron_affinity": 0.74}, "gap": 4.63}, "HSE06": {"top": {"ionisation_energy": 5.29, "electron_affinity": 0.77}, "bottom": {"ionisation_energy": 5.3, "electron_affinity": 0.79}, "gap": 4.51}}, "the_crystal's_edges": {"r²SCAN+rVV10": {"top": {"ionisation_energy": 5.43, "electron_affinity": 0.87}, "bottom": {"ionisation_energy": 5.44, "electron_affinity": 0.88}, "gap": 4.55}, "one-shot HSE06": {"top": {"ionisation_energy": 6.16, "electron_affinity": 0.41}, "bottom": {"ionisation_energy": 6.18, "electron_affinity": 0.42}, "gap": 5.76}, "HSE06": {"top": {"ionisation_energy": 6.07, "electron_affinity": 0.41}, "bottom": {"ionisation_energy": 6.08, "electron_affinity": 0.42}, "gap": 5.66}}, "change_in_the_crystal's_ionisation_energy_from_the_bare_film_as_the_faces'_mean": {"r²SCAN+rVV10": -1.61, "one-shot HSE06": -1.61, "HSE06": -1.67, "methods_agree_on_the_sign": "yes"}}, "r²SCAN+rVV10_structure": {"about": "Coordinations are Hoppe's effective ones, with their weighted bond lengths. An anion's charge is Bader's, with its hydrogens'. A face's anions are those down to 1.2 Å under its outer layer of cations.", "space_group_within_0.05_A": "P2_1", "its_cut_leaves_two_like_faces": true, "the_crystal": {"coordination": 6.8, "bond_A": 2.125, "bader_charge_e": 2.65, "anions": ["4 O on 3 cations at 2.08 Å, -1.30 e", "4 O on 4 cations at 2.19 Å, -1.35 e"]}, "layers_of_cations_from_the_top": {"coordination": [5.8, 6.7, 6.8, 6.7, 6.7, 6.8, 6.7, 5.8], "bond_A": [2.125, 2.143, 2.142, 2.126, 2.126, 2.142, 2.144, 2.125], "bader_charge_e": [2.53, 2.58, 2.64, 2.66, 2.66, 2.64, 2.58, 2.53]}, "spacings_between_them_A": [1.559, 2.011, 2.003, 1.986, 2.002, 2.012, 1.559], "their_changes_from_the_crystal's_percent": [-20.8, 2.2, 1.7, 0.9, 1.7, 2.2, -20.8], "each_face's_anions_and_any_foreign_ones_inside": {"top": ["1 NH on 3 cations at 2.20 Å, -1.21 e", "1 NH2 on 2 cations at 2.29 Å, -0.64 e", "3 O on 3 cations at 2.08 Å, -1.31 e"], "bottom": ["1 NH on 3 cations at 2.20 Å, -1.21 e", "1 NH2 on 2 cations at 2.30 Å, -0.64 e", "3 O on 3 cations at 2.08 Å, -1.31 e"], "inside": ["2 N on 4 cations at 2.12 Å, -1.68 e"]}, "cell_A": [[5.183, 0.0, 0.0], [0.0, 6.693, 0.0], [0.0, 0.0, 31.6]], "fractional_positions": {"H": "0.9362 0.8548 0.7792; 0.6716 0.8625 0.7509; 0.4200 0.3457 0.7480; 0.9201 0.1694 0.2520; 0.1711 0.6531 0.2492; 0.4353 0.6611 0.2208", "N": "0.8680 0.8586 0.7490; 0.2873 0.3508 0.7244; 0.7576 0.6447 0.6620; 0.2574 0.8706 0.3381; 0.7869 0.1642 0.2756; 0.3676 0.6571 0.2510", "O": "0.8034 0.3626 0.7189; 0.2846 0.8601 0.7071; 0.7102 0.0669 0.6747; 0.2545 0.5718 0.6522; 0.2323 0.1395 0.6476; 0.7820 0.3252 0.6145; 0.7472 0.9015 0.5958; 0.2442 0.8444 0.5925; 0.2049 0.4014 0.5742; 0.6945 0.5870 0.5535; 0.7444 0.1615 0.5341; 0.2475 0.0937 0.5286; 0.2900 0.6672 0.5100; 0.7901 0.8481 0.4900; 0.7476 0.4217 0.4714; 0.2446 0.3538 0.4659; 0.1944 0.9284 0.4465; 0.7047 0.1139 0.4258; 0.7441 0.6708 0.4075; 0.2472 0.6139 0.4042; 0.2818 0.1902 0.3855; 0.7319 0.3759 0.3524; 0.7543 0.9437 0.3478; 0.2098 0.4485 0.3252; 0.7844 0.6554 0.2929; 0.3032 0.1528 0.2811", "Hf": "0.0367 0.6064 0.7081; 0.0377 0.1067 0.7075; 0.5518 0.3600 0.6682; 0.4733 0.8557 0.6487; 0.9529 0.6076 0.6027; 0.0312 0.1276 0.5869; 0.5345 0.8688 0.5388; 0.4552 0.3856 0.5240; 0.9553 0.1298 0.4760; 0.0345 0.6466 0.4612; 0.5311 0.3876 0.4131; 0.4528 0.9077 0.3973; 0.9729 0.6599 0.3513; 0.0517 0.1555 0.3318; 0.5376 0.4086 0.2925; 0.5364 0.9088 0.2919"}}, "run_times": ["a crystal's r²SCAN+rVV10 relaxation in VASP, with steps from PET-MAD, 3 runs (12 to 24 atoms): 415 to 482 s each on 16 vCPUs (AMD EPYC).", "a search of the faces with the learned potential PET-MAD, 7 runs (48 to 54 atoms): 101 to 400 s each on 16 vCPUs (AMD EPYC, Intel Xeon).", "a film's r²SCAN+rVV10 relaxation in VASP, with steps from PET-MAD, 6 runs (48 to 54 atoms): 350 to 671 s each on 16 vCPUs (AMD EPYC, Intel Xeon).", "relaxations with the learned potential PET-MAD, 4 runs (48 to 54 atoms): 21 to 50 s each on 8 vCPUs (AMD EPYC, Intel Xeon).", "a film's single points in VASP, in r²SCAN+rVV10, r²SCAN, PBEsol and the LDA, with Bader's charges by critic2, 2 runs (48 to 54 atoms): 629 to 663 s each on 16 vCPUs (AMD EPYC, Intel Xeon).", "a film's one-shot HSE06 single point in VASP, after one in r²SCAN+rVV10, 2 runs (48 to 54 atoms): 652 to 1,277 s each on 16 vCPUs (AMD EPYC).", "a film's HSE06 single point in VASP, after one in r²SCAN+rVV10, 2 runs (48 to 54 atoms): 3,565 to 3,932 s each on 32 vCPUs (AMD EPYC).", "a crystal's single points in VASP, in r²SCAN+rVV10, r²SCAN, PBEsol and the LDA, with Bader's charges by critic2 (12 atoms): 165 s on 8 vCPUs (Intel Xeon).", "a crystal's one-shot HSE06 single point in VASP, after one in r²SCAN+rVV10, 2 runs (12 atoms): 103 to 135 s each on 8 vCPUs (AMD EPYC, Intel Xeon).", "a crystal's HSE06 single point in VASP, after one in r²SCAN+rVV10 (12 atoms): 998 s on 16 vCPUs (AMD EPYC).", "a crystal's single points in VASP, in r²SCAN+rVV10, r²SCAN, PBEsol and the LDA, with Bader's charges by critic2 (12 atoms): 176 s on 16 vCPUs (AMD EPYC).", "a crystal's HSE06 single point in VASP, after one in r²SCAN+rVV10 (12 atoms): 583 s on 32 vCPUs (AMD EPYC).", "a crystal's r²SCAN+rVV10 relaxation in VASP, with steps from PET-MAD, 6 runs (12 atoms): 264 to 519 s each on 8 vCPUs (AMD EPYC).", "a molecule's r²SCAN+rVV10 relaxation in VASP, and its single points in the other functionals, 2 runs (3 to 4 atoms): 344 to 457 s each on 16 vCPUs (AMD EPYC, Intel Xeon)."]}